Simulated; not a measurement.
{"formula": "CaIrAs", "space_group": "I4_1md", "property": "orbital make-up of the electronic states", "method": {"name": "r²SCAN, with Löwdin's projections of the states", "program": "our DFT code", "known_error": "In our tests on 61 crystals, our DFT code and VASP agreed within 0.05 eV on a centre and 1 point on a share nine times in ten, but another choice of orbitals often changes a share by 10 to 60% of itself, and typically moves a centre by 0.1 eV, or by 0.3 for an early metal's d and 0.7 for a metal's p."}, "notes": ["Our DFT code projects the states on free atoms' orbitals, made orthogonal by Löwdin's method, and our own script averages over energy, so counts and shares are approximate.", "A shell's centre is the mean energy of the middle 80% of its filled states, over all its element's atoms, and its marks are the means around their 10% and 90% points. Its count includes its share of the bonds, so a formally empty shell has one too.", "Energies are from the Fermi level, and states are counted down to −12 eV, or −17 for As 4s and As 4p. A shell may have gaps between its marks, so its centre is a mean and needn't be a level. Weight in a distant band can pull a mark far out, and the centre too.", "Densities of states are of both spins, and are converged to about 5%, except beside narrow peaks and in dips. Those at the Fermi level are averaged over about 0.1 eV, so beside a steep edge they take in its tail.", "The rest of the states lies in shells that aren't named, such as most elements' outer s, or in no orbital, as between the atoms. Most metals' empty p shells aren't projected on, so their neighbours' counts and shares take in part of that weight.", "The empty d shell of Ca is projected on for the shares, and not for the counts.", "The d shell of Ca is wide enough to take in part of the neighbours' states, so its weight at the Fermi level can be too high.", "These states are calculated without spin–orbit coupling, which would split Ir 5d."], "values": {"filled_shells": {"Ir 5d": {"electrons_per_atom": 8.3, "centre_eV": -2.71, "lower_mark_eV": -5.1, "upper_mark_eV": -1.1}, "As 4s": {"electrons_per_atom": 1.7, "centre_eV": -12.11, "lower_mark_eV": -12.6, "upper_mark_eV": -7.9}, "As 4p": {"electrons_per_atom": 3.9, "centre_eV": -4.24, "lower_mark_eV": -6.1, "upper_mark_eV": -1.0}}, "states_at_the_fermi_level_per_eV_per_atom": 0.44, "mean_states_per_eV_per_atom_in_ranges_from_the_fermi_level": {"−1.5 to 0 eV": 0.55, "−0.3 to 0 eV": 0.23, "0 to 0.3 eV": 0.55, "0 to 1.5 eV": 0.45}, "shares_at_the_fermi_level_percent": {"Ir 5d": 46, "As 4p": 29, "Ca 3d": 16, "As 4s": 2, "the rest": 8}, "states_at_the_fermi_level_per_eV_per_atom_of_its_element": {"Ca 3d": 0.21, "Ir 5d": 0.61, "As 4s": 0.021, "As 4p": 0.39}}, "structure": {"cell": {"a": 4.273, "c": 13.797}, "sites": [["Ca", "4a", 0, 0, 0], ["Ir", "4a", 0, 0, 0.4106], ["As", "4a", 0, 0, 0.5826]], "relaxed_in": "r²SCAN", "starting_structure": "a calculated one from the Alexandria database"}, "ground_state": {"method": "r²SCAN", "program": "our DFT code", "energy_above_hull_meV_per_atom": 27, "magnetic_order": "none"}, "notes_on_the_results": {"notes": ["Within 1.5 eV of the Fermi level the density of states, per eV and atom and averaged over about 0.1 eV, is highest (1.05) at −1.45 eV. It stays above half of that from −2.98 to −0.58 eV, which reaches beyond those 1.5 eV. Within 1.5 eV of the Fermi level it is lowest (0.16) at −0.20 eV."]}, "run_times": {"this_property": ["Our DFT code, r²SCAN single point with density of states, 2 runs (6 atoms, 9×9×9 k-mesh, 16×16×16 k-mesh for the density of states): 15 to 39 s each on 16 vCPUs.", "Of these, the runs added for the analysis of the shells (methods run: r²SCAN) used 10 vCPU-minutes.", "Of these, the runs added for the analysis of the Fermi level (methods run: r²SCAN) used 4.0 vCPU-minutes.", "A calculation may also rest on runs that weren't added for it."]}}